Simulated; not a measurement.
{"formula": "Al0.5Ti0.5B2", "space_group": "P6/mmm", "property": "random alloy", "of": {"alloy": "Al1-xTixB2", "x": 0.5}, "method": {"name": "r²SCAN on a special quasirandom cell of 60 atoms, at 0 K and without the entropy of mixing", "program": "The DFT code, and icet 4.0 for the arrangement", "known_error": "We have no test on such alloys, and in our tests on eight alloys of two metals, the mixing energy missed the measured or fitted one by 17 meV per atom on average, and by 48 in Cu–Au."}, "notes": ["Neither end member was found to have moments, and the cell was calculated without spin.", "The distances are means over each shared site's 12 nearest atoms."], "structure": {"cell": {"a": 2.996, "c": 3.268}, "sites": [[{"Al": 0.5, "Ti": 0.5}, "1a", 0, 0, 0], ["B", "2d", "1/3", "2/3", 0.5]], "relaxed_in": "r²SCAN", "starting_structure": "one between the relaxed AlB2 and TiB2, both begun in the structure of AlB2, which is a calculated one from the Materials Project"}, "values": {"mixing_energy_meV_per_atom": 40.4, "interaction_parameter_eV_per_shared_site": 0.485, "formation_energy_eV_per_atom": -0.54, "density_g_per_cm3": 3.86, "volume_Å3_per_atom": 8.47, "volume_above_vegards_law_percent": -0.2, "mean_nearest_neighbour_distances_Å": {"Al–B": 2.38, "Ti–B": 2.38}}, "ground_state": {"method": "r²SCAN", "program": "dft", "energy_above_hull_meV_per_atom": 50}, "notes_on_the_results": {"notes": ["Among measured and predicted phases the hull is of TiB2 (P6/mmm), Al23B50 (P-1) and Al, and lies 10 meV per atom below the end members in this structure, from which the mixing energy is taken.", "The mixing energy takes the end members on the cell's own k-points, and would be 40.1 meV per atom with them on their usual meshes. In our tests on small cells of metals, the k-points left errors of up to 4 meV per atom in the mixing energy.", "The structure is the supercell's average, in AlB2's symmetry, and the atoms lie up to 0.07 Å from its sites. A learned potential took the relaxation's first steps, and DFT finished it.", "The formation energy is relative to fcc Al, ω-Ti (lower in r²SCAN than its usual form) and α-rhombohedral B."]}, "run_times": {"this_property": ["r²SCAN single point, 3 runs (3 atoms): from 3 s (1,584 k-points, spin-polarised, light settings) to 5 s (448 k-points, spin-polarised) on 4 vCPUs (Intel Xeon), summing to 12 s.", "r²SCAN relaxation, 2 runs (3 atoms): 5 s (1,764 k-points, 5 steps) and 16 s (9,680 k-points, 7 steps) on 4 vCPUs.", "r²SCAN single point with band energies (3 atoms, 2,028 k-points, bands at 580 k-points): 11 s on 4 vCPUs (AMD EPYC 7R43).", "The learned potential PET-MAD, first guess at the structure, which DFT may not use (3 atoms): 14 s on 4 vCPUs (AMD EPYC).", "r²SCAN single point, 7 runs (3 atoms): from 5 s (448 k-points, spin-polarised) to 34 s (4,320 k-points) on 4 vCPUs (Intel Xeon), summing to 91 s.", "r²SCAN single point (60 atoms, 6×6×6 k-mesh): 3.4 min on 16 vCPUs (AMD EPYC).", "r²SCAN relaxation, 4 runs (3 atoms): from 4 s (9×9×9 k-mesh, 2 steps) to 22 s (10,164 k-points, 7 steps) on 4 vCPUs (Intel Xeon), summing to 39 s.", "r²SCAN relaxation (60 atoms, 96 k-points, 5 steps): 2.0 min on 16 vCPUs (Intel Xeon).", "r²SCAN single point with band energies (3 atoms, 2,028 k-points, bands at 580 k-points): 16 s on 4 vCPUs (Intel Xeon).", "The learned potential PET-MAD, relaxations of the shaken end members, with the choice of their supercell (60 atoms): 43 s on 4 vCPUs (AMD EPYC).", "icet and the learned potential PET-MAD, search for a special quasirandom structure, and its relaxation to start DFT from (60 atoms): 37 s on 4 vCPUs (AMD EPYC).", "Together these used 1.8 vCPU-hours.", "Its runs, timed or not, include those on its pure end members."]}}